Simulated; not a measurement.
{"formula": "Cs2AgBiBr6", "space_group": "Fm-3m", "property": "the elastic constants, and the bulk, shear and Young's moduli", "method": {"name": "small strains, starting from the crystal as relaxed in BLYP", "program": "our DFT code", "run_in": "BLYP", "as_run": ["Our DFT code strained the relaxed crystal, in BLYP."], "in_general": "The cell is strained slightly along each independent direction, its atoms are relaxed, and the elastic constants are read from the stresses, in the ground state's own method and magnetic order. The moduli are Hill's means for a dense polycrystal at 0 K. They say how a perfect crystal gives at first, and nothing of when it yields or breaks. Our DFT code, VASP or ABINIT gives the forces and stresses, and our own scripts fit the constants to them. Outside our DFT code they also relax the atoms, and they correct VASP's stress for its cutoff."}, "notes": ["Our DFT code strained the relaxed crystal, in BLYP."], "values": {"bulk_modulus_in_GPa": 16, "shear_modulus_in_GPa": 5, "Young's_modulus_in_GPa": 14}, "structure": {"cell": {"a": 11.771}, "sites": [["Cs", "8c", 0.25, 0.25, 0.25], ["Ag", "4a", 0, 0, 0], ["Bi", "4b", 0.5, 0.5, 0.5], ["Br", "24e", 0.2507, 0, 0]], "relaxed_in": "BLYP", "starting_structure": "a calculated one from the Materials Project"}, "notes_on_the_results": {"notes": ["Elastic constants in GPa (atoms relaxed under strains of about 1%): C₁₁ = 21.9, C₁₂ = 13.6, C₄₄ = 5.9.", "A polycrystal, by Hill's mean: bulk modulus 16.4 GPa, shear modulus 5.1 GPa, Young's modulus 13.9 GPa, Poisson's ratio 0.36."]}, "run_times": {"this_calculation": ["Our DFT code, BLYP relaxation in a fixed cell for the elastic constants, 3 runs (10 atoms, 4×4×4 k-mesh): from 10 s (2 steps) to 53 s (5 steps) on 4 vCPUs (Intel Xeon), summing to 1.8 min."]}}